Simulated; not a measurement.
{"formula": "CsAuCl3", "space_group": "I4/mmm", "property": "an insulator's quasiparticle gap, as photoemission measures it", "method": {"name": "G₀W₀, starting from the crystal as relaxed in r²SCAN+rVV10", "program": "dft", "settings": {"start": "HSE06"}, "as_run": ["G₀W₀ from HSE06, by the DFT code, on the structure that r²SCAN+rVV10 relaxed in the DFT code, with the screening's full dependence on frequency and without spin–orbit coupling or phonons."], "by_quantity": ["band gap, least direct gap: G₀W₀ from HSE06"], "in_general": "One step of many-body perturbation theory corrects a starting functional's band edges for screened exchange and correlation. Excitons, phonons and spin–orbit coupling, which usually lower absorption edges, are left out. Started from r²SCAN it averaged 0.1 eV above 24 simple solids' measured gaps, and started from HSE06 0.3, scattering by 0.2. From r²SCAN, shallow filled d levels left gaps too narrow, by 1.4 eV in CuCl and 0.5 in ZnO, probably partly because our basis is incomplete. The DFT code calculates the quasiparticle levels. Our own scripts extrapolate them in plane waves and k-points, interpolate the corrections onto the crystal's denser bands, and for heavy atoms may estimate spin–orbit coupling from its effect in r²SCAN."}, "notes": ["G₀W₀ from HSE06, by the DFT code, on the structure that r²SCAN+rVV10 relaxed in the DFT code, with the screening's full dependence on frequency and without spin–orbit coupling or phonons."], "caution": "Some of these results are doubtful; see the notes after them.", "structure": {"cell": {"a": 7.342, "c": 10.799}, "sites": [["Cs", "4d", 0, 0.5, 0.25], ["Au", "2a", 0, 0, 0], ["Au", "2b", 0, 0, 0.5], ["Cl", "4e", 0, 0, 0.2143], ["Cl", "8h", 0.2744, 0.2744, 0]], "relaxed_in": "r²SCAN+rVV10", "starting_structure": "a measured one from the Crystallography Open Database"}, "values": {"band_gap_by_G₀W₀_from_HSE06_in_eV": 1.43, "least_direct_gap_by_G₀W₀_from_HSE06_in_eV": 1.46, "excess_of_the_least_direct_gap_over_the_band_gap_by_G₀W₀_from_HSE06_in_eV": 0.03}, "notes_on_the_results": {"notes": ["Band gap by G₀W₀: 1.43 eV, indirect, from a point near k = (0.4, 0, 0) to the zone-boundary point k = (0.5, 0, 0.5). The least direct gap is 1.46 eV, at a point near k = (0.47, 0, 0). Other k-points, in another valley or along a flat band, lie so near an edge in energy that whether the gap is direct is too close to tell. Taken at face value, the conduction band is about as high at a point near k = (0.5, 0, 0) as at the zone-boundary point k = (0.5, 0, 0.5). In r²SCAN+rVV10 the conduction-band bottom is at a point near k = (0.5, 0, 0), where G₀W₀'s band is too near its own bottom to tell which is lower. Here k is in the reciprocal axes of the conventional cell.", "In HSE06, G₀W₀'s two edge states lie 0.99 eV apart. With bare exact exchange in place of HSE06's exchange and correlation they would lie 5.5 eV apart, so screening takes back 4.1 eV. The quasiparticles' weights Z are 0.72 at the top and 0.73 at the bottom.", "Convergence: 64 k-points, with the screening and the empty bands cut off at 100 eV, give an unconverged 1.46 eV. Extrapolating the mesh, from 16 and 64 points, changes that by +0.05 eV. Extrapolating the basis, by runs with harder PAW files and cutoffs of up to 260 eV on a coarser mesh, from r²SCAN, and by a remainder that is fitted to higher cutoffs in small cells, changes it by −0.08 eV. An edge lies between the mesh's points, where the correction is interpolated. The numerical error is about ±0.15 eV, mostly from carrying the basis's effect from the coarser mesh to the edge states."], "on_the_method": {"caveats": ["An edge lies between the mesh's points, where the correction is interpolated. The numerical error is about ±0.15 eV, mostly from carrying the basis's effect from the coarser mesh to the edge states."], "uncertainty_of_the_calculation": {"band gap": "0.15 eV"}}}, "run_times": {"this_calculation": ["G₀W₀@HSE06 quasiparticle energies with their ground state (10 atoms, 16 k-points, 710 bands, 100 eV screening cutoff): 79 s on 4 vCPUs (AMD EPYC).", "G₀W₀@HSE06 quasiparticle energies with their ground state (10 atoms, 4×4×4 k-mesh, 710 bands, 100 eV screening cutoff): 50 s on 16 vCPUs (AMD EPYC).", "G₀W₀@r²SCAN quasiparticle energies with their ground state, 3 runs (10 atoms, 4 k-points): from 14 s (710 bands, 100 eV screening cutoff) to 2.0 min (1,450 bands, 165 eV screening cutoff) on 4 vCPUs (Intel Xeon), summing to 3.3 min.", "G₀W₀@r²SCAN quasiparticle energies with their ground state (10 atoms, 4 k-points, 2,820 bands, 260 eV screening cutoff): 46 s on 16 vCPUs (AMD EPYC).", "r²SCAN+rVV10 single point with band energies (10 atoms, 75 k-points, bands at 6 k-points): 8 s on 4 vCPUs (Intel Xeon).", "r²SCAN single point, 2 runs (10 atoms): 6 s (3×3×3 k-mesh) and 9 s (5×5×5 k-mesh) on 4 vCPUs.", "r²SCAN single point with band energies, 3 runs (10 atoms, 75 k-points): from 8 s (bands at 24 k-points) to 17 s (bands at 62 k-points) on 4 vCPUs, summing to 33 s.", "r²SCAN+SOC single point with band energies (10 atoms, 75 k-points, with a search for the band edges over many further k-points): 11 s on 16 vCPUs (AMD EPYC).", "Together these used 51 vCPU-minutes."]}}